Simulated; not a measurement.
{"formula": "Ba3NF3", "space_group": "P2_1/m", "property": "point defect", "of": {"defect": "interstitial H"}, "method": {"name": "HSE06 supercell at one k-point, with the atoms held where r²SCAN left them after a search in PBEsol, and corrected for its size", "program": "VASP 6.6.1, with our DFT code for the band gap and the permittivities, and pydefect 0.10.1 for the correction", "known_error": "Hydrogen's levels were 0.09 eV from measured ones on average in eight semiconductors."}, "notes": ["Charges from +1 to −1 were calculated, in a supercell of 56 atoms whose images lie 11.1 Å apart. There, at one mean-value k-point, away from Γ, VASP relaxed 13 defect structures with PBEsol, and then, with r²SCAN, the best at each charge that the defect held. A relaxation stops, often at its first step in the second functional, once it is predicted to gain under 4 meV more in the first or 8 meV in the second, and that gain is counted. One that runs out of steps may have up to 50 meV left. The size correction (after Kumagai and Oba) uses a static permittivity of 14 to 37 by axis.", "Only its likeliest places were calculated, so a lower one may have been missed. Only the nearest neighbours are listed, so longer bonds may be left out.", "The remaining notes are on the crystal's structure and ground state.", "The gap in r²SCAN is typically 20 to 30% too narrow, by our tests."], "values": {"host_band_gap_eV": 2.27, "stable_charges": [1, -1], "transition_levels": [{"charges": "+1/-1", "above_valence_band_eV": 1.82, "below_conduction_band_eV": 0.46}]}, "structure": {"cell": {"a": 7.602, "b": 4.052, "c": 10.602, "beta": 102.14}, "sites": [["Ba", "2e", 0.0831, 0.25, 0.3677], ["Ba", "2e", 0.2247, 0.25, 0.9244], ["Ba", "2e", 0.5933, 0.25, 0.3453], ["N", "2e", 0.1675, 0.25, 0.657], ["F", "2e", 0.0103, 0.25, 0.108], ["F", "2e", 0.5544, 0.25, 0.0977], ["F", "2e", 0.6478, 0.25, 0.6053]], "relaxed_in": "r²SCAN", "starting_structure": "a calculated one from the Alexandria database"}, "ground_state": {"method": "r²SCAN", "program": "our DFT code", "energy_above_hull_meV_per_atom": 41, "magnetic_order": "none"}, "notes_on_the_results": {"notes": ["VASP then ran HSE06 on two of the defect's structures and on the perfect cell, with the atoms held. Those are the states that were stable in r²SCAN or might become so, and the hybrid hasn't tested any other charge. The valence-band top is the perfect cell's highest level, moved by r²SCAN's step from its k-point to the true top, and the gap of 2.3 eV is HSE06's by our DFT code.", "As the Fermi level rises through the gap, the defect's charge goes from +1 to −1. (+1/−1) lies 1.82 eV above the valence-band top and 0.46 eV below the conduction-band bottom. It takes more than one electron at once (negative U), and there the charge 0 lies 0.44 eV higher by a hydrogen-like estimate.", "Counting from the valence-band top, the study from r²SCAN's energies, in the same gap, has (+1/−1) at 1.69 eV.", "At a charge of +1, it has 1 N at 1.03 Å. At a charge of −1, it has 4 Ba at 2.83 to 3.17 Å and 7 F at 2.89 to 3.34 Å."]}, "run_times": {"this_property": ["Our DFT code, r²SCAN single point (14 atoms, 30 k-points): 10 s on 4 vCPUs (Intel Xeon).", "Our DFT code, HSE06 single point with band energies (14 atoms, 30 k-points, bands at 5 k-points): 84 s on 16 vCPUs (AMD EPYC).", "Our DFT code, r²SCAN single point with band energies (14 atoms, 70 k-points, bands at 4 k-points): 17 s on 4 vCPUs (Intel Xeon).", "Our DFT code, r²SCAN DFPT Γ-point phonons, permittivity and Born charges with their ground state (14 atoms, 48 k-points, further k-points of its own for the field's response): 52 s on 16 vCPUs (AMD EPYC).", "pydefect, finite-size charge corrections, 15 runs: 2 to 3 s each on 4 vCPUs (AMD EPYC), summing to 41 s.", "Its runs, timed or not, include those on the perfect crystal, and the semilocal search for the defect's structures."]}}